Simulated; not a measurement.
{"formula": "NaGdPo2", "space_group": "R-3m", "property": "refractive index and optical absorption", "method": {"name": "r²SCAN+rVV10 by independent particles, moved to HSE06's gap, without excitons, local fields, phonons or spin–orbit coupling", "program": "dft", "known_error": "In our test on PbTe, whose gap spin–orbit coupling nearly closes, this method falsely made it a solar cell of 28% efficiency."}, "notes": ["In a magnet one shift for all transitions is crude, and those within an ion's own shell, which colour many such crystals, are missing. If p, d or f levels of Po form a band edge, spin–orbit coupling mixes them, which can brighten a weak or forbidden transition, though not one that parity forbids, and can shrink the spread between polarisations. r²SCAN+rVV10 misplaces the f levels of Gd, so the transitions from or to them are unreliable.", "The onsets share the error of HSE06's gap. We have no test against measurement on compounds of Po or At, and in our tests on 56 of Tl, Pb or Bi, HSE06 without spin–orbit coupling missed the measured gap by 0.5 eV on average, and was usually too wide.", "The remaining notes are on the crystal's structure and ground state.", "Nearly all the compounds of Po from which the hull is built are copies of like elements' compounds, so a missing competing phase is likelier than usual.", "Without spin–orbit coupling, the gap in r²SCAN+rVV10 of a compound of Pb, Bi or Po can be far wider than the real one, as it is in PbTe and Bi₂Te₃.", "With spin–orbit coupling a gap in r²SCAN+rVV10 is usually too narrow, so it needn't be nearer the real one than the gap without.", "r²SCAN+rVV10 can choose the wrong magnetic order, or give one to a crystal that really has none."], "caution": "Some of these results are doubtful; see the notes after them.", "values": {"refractive_index_at_long_wavelengths": 2.85, "electronic_permittivity": 8.11, "refractive_index_at_589_nm": 3.53, "refractive_index_at_589_nm_by_polarisation": {"across c": 3.71, "along c": 3.15}, "birefringence_at_long_wavelengths": 0.224, "birefringence_at_589_nm": 0.569, "abbe_number": null, "onset_of_direct_absorption_at_1_per_μm_eV": 1.81, "onset_above_band_gap_eV": 0.3, "onset_of_direct_absorption_at_10_per_μm_eV": 2.5, "direct_absorption_at_589_nm_per_μm": 3.7, "efficiency_of_an_ideal_solar_cell_0.5_μm_thick_by_direct_absorption_percent": 21.5}, "structure": {"cell": {"a": 4.53, "c": 22.839}, "sites": [["Na", "3a", 0, 0, 0], ["Gd", "3b", 0, 0, 0.5], ["Po", "6c", 0, 0, 0.2467]], "relaxed_in": "r²SCAN+rVV10", "starting_structure": "a guess, made by putting other elements into another crystal's structure, with its cell estimated from like compounds, by learned potentials and a fit to DFT's volumes"}, "ground_state": {"method": "r²SCAN+rVV10", "program": "dft", "energy_above_hull_meV_per_atom": 0, "magnetic_order": "antiferromagnetic"}, "notes_on_the_results": {"notes": ["Spin–orbit coupling takes much of r²SCAN+rVV10's gap, so this spectrum, which lacks it, may be far from the real one.", "Every transition is moved up by 0.25 eV, which makes the least direct gap 1.68 eV, as in HSE06. The band gap in HSE06 is 1.51 eV, and without phonons nothing is absorbed between the two.", "The transition across r²SCAN+rVV10's least direct gap is weak: its Kane energy 2|p|²/m is 0.36 eV, as a mean over polarisations (0.53 across c and 0.00 along c). That is summed over the 2 transitions within about 0.03 eV of the lowest. The first transition at that point whose mean Kane energy is 1 eV or more lies 0.92 eV higher.", "Some polarisation reaches 1 per μm at 1.71 eV, and at 2.12 eV all of them do, a spread of 0.41 eV. By axis, it is first reached at 1.77 eV across c and 2.12 eV along c.", "Up to 9 eV, the mean ε₂, smoothed by 0.1 eV, has peaks of 14 at 2.8 eV and 11 at 5.3 eV.", "Light of 589 nm lies above the direct gap, so the index there is the real part of a complex one, which we haven't tested and which can change fast with the wavelength. The mean index rises by 0.8670 from 656 to 486 nm, for an Abbe number of 2.9, which doesn't count, since the crystal absorbs at or near those wavelengths.", "Sunlight (AM1.5G) offers 28.7 mA/cm² above the band gap of 1.51 eV, of which a film 500 nm thick on a mirror, with no reflection at its front, absorbs 19.4 by direct transitions. With only the radiative loss of a perfect absorber with that gap, a film's efficiency would be 21.5%.", "The order of its spins splits polarisations that the given structure makes alike, so the spread of the onsets is unsure, and the birefringence may owe something to that order.", "Spin–orbit coupling, which is left out, narrows the band gap by an estimated 0.69 eV, and may move the onsets by as much. The absorption at 589 nm could then be much stronger. A solar cell's efficiency could be far from this one."]}, "run_times": {"this_property": ["HSE06 single point with band energies (8 atoms, 30 k-points, bands at 4 k-points, spin-polarised): 71 s on 16 vCPUs (Intel Xeon).", "PBEsol+U single point (8 atoms, 12 k-points, spin-polarised): 5 s on 4 vCPUs (AMD EPYC).", "HSE06 single point (8 atoms, 30 k-points, spin-polarised): 20 s on 16 vCPUs (AMD EPYC).", "r²SCAN+rVV10 single point with independent-particle optics, 2 runs (8 atoms, 128 k-points, spin-polarised): 39 s (1 k-point for the optics, 38 empty bands) and 40 min (71 empty bands, k·p interpolation between the k-points) on 16 vCPUs (Intel Xeon).", "Together these used 11 vCPU-hours."]}}